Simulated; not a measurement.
{"series": "Scattering at the faces of Rh (fcc), with about 4 Cl atoms on each nm², laid at random and annealed", "what_changes": "the face", "about": "These values are gathered from the members' own records, and the series may have further members that aren't given here. A pair of members is compared in the methods that have both. The methods disagree on it if two put it in opposite orders, each by more than any stated margin, and it's otherwise too close to tell if one is within that margin. Signs are counted likewise. A percentage is null where the mean size is within the margin. Agreement between methods doesn't show that they're right.", "quantities": [{"quantity": "drift_lost", "methods_and_checks": ["Plane-wave PAW DFT in the DFT code gave the probabilities with which the face reflects each Bloch state at the Fermi level of a half-infinite crystal into each other one. Boltzmann's equation then gave what that costs a current along the face, with the crystal's own band velocities and one mean free path for all states. Nothing is fitted. Structures were relaxed in r²SCAN (with rVV10 under a sheet), in cells about 1 nm wide, but for steps and ordered layers. A learned potential first relaxed any defects and roughness, and annealed or melted any cover that was laid at random, which may have ordered. All methods share those structures. Faces and their endings were chosen by their geometry, and not by their energies. drift_lost is 0 for a face that keeps every electron's velocity along it, and 1 for a diffuse one, and it passes 1 where electrons are turned back. One minus it is the specularity that gives a thick film the same resistivity under Fuchs' boundary condition on this crystal's own Fermi surface. That isn't the one that the free-electron formula would fit, nor the share that keeps its wavevector. The added resistivity times the thickness is for one such face on a film that is much thicker than the mean free path, and doesn't depend on that path. Both are means over the current's directions in the face, unless one is named. A point defect's cross-section is the rise in drift_lost over the flat bare face's, times the area for each defect. The atoms are frozen. Left out are roughness on scales beyond the cell, any conduction by surface states or by a covering layer itself, collisions while an electron lingers at the face, and a thin film's own quantised bands. This method missed its lab check. The main method differed from 14 measured rises in resistivity of thin single-crystal films, of 6 elemental metals, by a factor of 1.8 on average (all too low), with a guessed roughness or cover and the other face diffuse. In the one magnet it was over fourfold too low. It differed from 12 measured effects of covering or roughening a face by a factor of 2.0 on average, and on differences between one metal's covers did hardly better than predicting none. Nearly all of those measurements are from one laboratory. No compound has a firm check. Earlier calculations of scattering at faces missed too. For adsorbates in eight small cells, a cutoff of 570 eV, a thicker slab and a denser self-consistent mesh each moved drift_lost by at most 1.5%, four times the summed k-points by at most 3% (but one bare face's by 7%), and a deeper and finer relaxation by at most 6%. Cells 1.5 times as wide moved it by at most 3% for four rough faces and by +13% for an oxidised one, and raised four lone adsorbates' cross-sections by 0 to 23%. A smearing of 0.2 eV can itself change a face's reflections. Quantum wave packets, in tight-binding models fitted to DFT, were run on wide unrelaxed films 4 to 10 nm thick, with a lifetime of 15 fs. Their rise over the bulk's resistivity was the following multiple of this model's for the same finite film: 1.07 to 1.4 for rough Cu(111) and Cu(100), 1.4 to 1.6 for rough Rh(111), 1.6 to 2.4 for rough Mo(100), 0.8 to 0.9 for flat Cu(111), 1.2 to 1.3 for flat Rh(111), and 1.6 to 1.9 for flat Mo(100). On flat Cu(100) they gave a rise of 2 to 4%, where this model gives under 0.5%."], "members": [{"member": "Rh(111)", "r²SCAN": 0.901, "PBEsol": 0.897, "LAK": 0.918}, {"member": "Rh(100)", "r²SCAN": 0.867, "PBEsol": 0.844, "LAK": 0.892}], "agreement": {"margin": 0.02, "all methods": {"on_each_member's_sign": {"agree": 2, "disagree": 0}, "on_each_pair's_order": {"agree": 1, "disagree": 0}}, "PBEsol against r²SCAN": {"on_each_member's_sign": {"agree": 2, "disagree": 0}, "on_each_pair's_order": {"agree": 1, "disagree": 0}, "mean_difference": -0.0135, "mean_absolute_difference_as_percent_of_the_mean_size": 1.5, "mean_absolute_difference_in_changes_between_members_as_percent_of_their_mean_size": 55.9}, "LAK against r²SCAN": {"on_each_member's_sign": {"agree": 2, "disagree": 0}, "on_each_pair's_order": {"agree": 1, "disagree": 0}, "mean_difference": 0.021, "mean_absolute_difference_as_percent_of_the_mean_size": 2.4, "mean_absolute_difference_in_changes_between_members_as_percent_of_their_mean_size": 23.5}}}, {"quantity": "one face's added resistivity times the film's thickness, in µΩ cm nm", "methods_and_checks": ["Plane-wave PAW DFT in the DFT code gave the probabilities with which the face reflects each Bloch state at the Fermi level of a half-infinite crystal into each other one. Boltzmann's equation then gave what that costs a current along the face, with the crystal's own band velocities and one mean free path for all states. Nothing is fitted. Structures were relaxed in r²SCAN (with rVV10 under a sheet), in cells about 1 nm wide, but for steps and ordered layers. A learned potential first relaxed any defects and roughness, and annealed or melted any cover that was laid at random, which may have ordered. All methods share those structures. Faces and their endings were chosen by their geometry, and not by their energies. drift_lost is 0 for a face that keeps every electron's velocity along it, and 1 for a diffuse one, and it passes 1 where electrons are turned back. One minus it is the specularity that gives a thick film the same resistivity under Fuchs' boundary condition on this crystal's own Fermi surface. That isn't the one that the free-electron formula would fit, nor the share that keeps its wavevector. The added resistivity times the thickness is for one such face on a film that is much thicker than the mean free path, and doesn't depend on that path. Both are means over the current's directions in the face, unless one is named. A point defect's cross-section is the rise in drift_lost over the flat bare face's, times the area for each defect. The atoms are frozen. Left out are roughness on scales beyond the cell, any conduction by surface states or by a covering layer itself, collisions while an electron lingers at the face, and a thin film's own quantised bands. This method missed its lab check. The main method differed from 14 measured rises in resistivity of thin single-crystal films, of 6 elemental metals, by a factor of 1.8 on average (all too low), with a guessed roughness or cover and the other face diffuse. In the one magnet it was over fourfold too low. It differed from 12 measured effects of covering or roughening a face by a factor of 2.0 on average, and on differences between one metal's covers did hardly better than predicting none. Nearly all of those measurements are from one laboratory. No compound has a firm check. Earlier calculations of scattering at faces missed too. For adsorbates in eight small cells, a cutoff of 570 eV, a thicker slab and a denser self-consistent mesh each moved drift_lost by at most 1.5%, four times the summed k-points by at most 3% (but one bare face's by 7%), and a deeper and finer relaxation by at most 6%. Cells 1.5 times as wide moved it by at most 3% for four rough faces and by +13% for an oxidised one, and raised four lone adsorbates' cross-sections by 0 to 23%. A smearing of 0.2 eV can itself change a face's reflections. Quantum wave packets, in tight-binding models fitted to DFT, were run on wide unrelaxed films 4 to 10 nm thick, with a lifetime of 15 fs. Their rise over the bulk's resistivity was the following multiple of this model's for the same finite film: 1.07 to 1.4 for rough Cu(111) and Cu(100), 1.4 to 1.6 for rough Rh(111), 1.6 to 2.4 for rough Mo(100), 0.8 to 0.9 for flat Cu(111), 1.2 to 1.3 for flat Rh(111), and 1.6 to 1.9 for flat Mo(100). On flat Cu(100) they gave a rise of 2 to 4%, where this model gives under 0.5%."], "members": [{"member": "Rh(111)", "r²SCAN": 4.68, "PBEsol": 4.68, "LAK": 4.75}, {"member": "Rh(100)", "r²SCAN": 5.77, "PBEsol": 5.65, "LAK": 5.89}], "agreement": {"margin": 0.3, "all methods": {"on_each_member's_sign": {"agree": 2, "disagree": 0}, "on_each_pair's_order": {"agree": 1, "disagree": 0}}, "PBEsol against r²SCAN": {"on_each_member's_sign": {"agree": 2, "disagree": 0}, "on_each_pair's_order": {"agree": 1, "disagree": 0}, "mean_difference": -0.06, "mean_absolute_difference_as_percent_of_the_mean_size": 1.1, "mean_absolute_difference_in_changes_between_members_as_percent_of_their_mean_size": 11.0}, "LAK against r²SCAN": {"on_each_member's_sign": {"agree": 2, "disagree": 0}, "on_each_pair's_order": {"agree": 1, "disagree": 0}, "mean_difference": 0.095, "mean_absolute_difference_as_percent_of_the_mean_size": 1.8, "mean_absolute_difference_in_changes_between_members_as_percent_of_their_mean_size": 4.6}}}]}